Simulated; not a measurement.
{"formula": "Bi2O3", "space_group": "Pm", "property": "spin–orbit splittings at the band edges", "method": {"name": "r²SCAN with spin–orbit coupling", "program": "dft", "known_error": "In our tests on 11 semiconductors with no atom heavier than tellurium, r²SCAN's split-off energies were typically 5% under the measured ones (in Carrier and Wei, arXiv:cond-mat/0403409), while its gaps are usually too narrow, and its spin splittings have had only one test against measurement (Sakano et al., arXiv:1205.3005)."}, "notes": ["The bands, and so the gap, were made self-consistent with spin–orbit coupling, with no atom moved.", "Coordinates of k are in the reciprocal axes of the conventional cell.", "The remaining notes are on the crystal's structure and ground state.", "With spin–orbit coupling a gap in r²SCAN is usually too narrow, so it needn't be nearer the real one than the gap without."], "structure": {"cell": {"a": 4.281, "b": 3.664, "c": 5.568, "beta": 95.67}, "sites": [["Bi", "1a", 0, 0, 0], ["Bi", "1b", 0.4503, 0.5, 0.4603], ["O", "1a", 0.246, 0, 0.6538], ["O", "1a", 0.4627, 0, 0.1867], ["O", "1b", 1.0091, 0.5, 0.2323]], "relaxed_in": "r²SCAN", "starting_structure": "a calculated one from the Alexandria database"}, "values": {"r²SCAN_gap_without_the_coupling_eV": 2.15, "r²SCAN_gap_with_the_coupling_eV": 1.97, "valence_top_at": "near k = (0.5, 0.01, 0)", "conduction_bottom_at": "near k = (0.29, 0.5, 0.31)", "valence_spin_splitting_meV": 5, "valence_spin_splitting_coefficient_α_eV_Å": 0.11, "conduction_spin_splitting_meV": 180}, "measured": ["Measured on Bi2O3 (α): band gap 2.85 eV (indirect).", "Measured on Bi2O3 (P21/c): band gap 2.8 eV (approximate).", "Measured on Bi2O3 (α, monoclinic, P21/c): band gap 2.8 eV."], "ground_state": {"method": "r²SCAN", "program": "dft", "energy_above_hull_meV_per_atom": 111, "magnetic_order": "none"}, "notes_on_the_results": {"notes": ["Without the coupling, neither edge is a threefold level that lies clear of the other bands, so no split-off energy is given.", "Spins at the valence edge: the band's two branches lie 5.5 meV apart. The edge lies 0.024 Å⁻¹ from the zone-boundary point k = (0.5, 0, 0), where time reversal makes them meet, and 1.7 meV higher than the band there. Near that point they part by 2αk, with a linear coefficient α of 0.11 eV Å along [0 1 0], 0.08 roughly along [1 0 −1], and next to nothing at right angles to both. The spins turn the opposite way to k as k goes round the point, in Dresselhaus's pattern. Their component along any one axis makes up at most 66% of their squared length, with each direction of k weighted by its splitting squared. Rashba's pattern makes up 8% of the spins' squared length, with the same weights.", "Spins at the conduction edge: the band's two branches lie 177 meV apart, with their spins along [0 1 0]. The edge is a valley away from the k-points at which time reversal makes them meet, so it has no linear coefficient. Of such points the band comes nearest to the edge at the zone-boundary point k = (0, 0, 0.5), 39 meV higher, near which its branches part by 2αk, with α of 0.54 eV Å roughly across [1 0 0] and next to nothing along it.", "The remaining notes are on the crystal's structure and ground state.", "The crystal lies 111 meV per atom above another structure of this formula, a measured one (COD 1526458) in space group P2_1/c.", "Without spin–orbit coupling, a wide gap in r²SCAN of an oxide of Bi is typically within about 10% of the measured edge of absorption."]}, "run_times": {"this_property": ["r²SCAN+SOC single point with band energies (5 atoms, 96 k-points, with a search for the band edges over many further k-points): 22 s on 16 vCPUs (Intel Xeon)."]}}